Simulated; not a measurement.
{"formula": "CdZn7Se8", "space_group": "F-43m", "property": "quasiparticle band gap", "method": {"name": "G₀W₀ from r²SCAN, without phonons or spin–orbit coupling, but for the values that name the coupling", "program": "dft", "known_error": "In our tests on 44 semiconductors without heavy atoms, none an oxide, G₀W₀ from r²SCAN missed the measured band gap by 0.15 eV on average, and was more often too wide."}, "notes": ["Whether the gap is direct is left open, since the calculated cell is nearly 8 copies of a smaller one, whose bands it folds together.", "For the gap with spin–orbit coupling, each band edge is moved as the coupling moves it in r²SCAN.", "The DFT code gives the quasiparticle levels, and our own scripts extrapolate them in plane waves and k-points and interpolate them onto a denser mesh of k-points."], "values": {"band_gap_eV": 2.47, "gap_type": null, "least_direct_gap_eV": null, "numerical_error_eV": 0.06, "quasiparticle_weight_at_valence_top": 0.78, "quasiparticle_weight_at_conduction_bottom": 0.81, "gap_between_the_same_states_in_r²SCAN_eV": 1.68, "gap_between_the_same_states_with_bare_exchange_eV": 8.0, "band_gap_with_spin_orbit_eV": 2.35}, "structure": {"cell": {"a": 11.452}, "sites": [["Cd", "4a", 0, 0, 0], ["Zn", "4b", 0.5, 0.5, 0.5], ["Zn", "24g", 0.0007, 0.25, 0.25], ["Se", "16e", 0.3749, 0.3749, 0.3749], ["Se", "16e", 0.8692, 0.8692, 0.8692]], "relaxed_in": "r²SCAN", "starting_structure": "an ordered model of a disordered alloy, made by putting other elements into a structure from the Materials Project or the Crystallography Open Database and relaxing it with the learned potential PET-OMat"}, "ground_state": {"method": "r²SCAN", "program": "dft", "energy_above_hull_meV_per_atom": 12, "band_gap_eV": 1.68, "magnetic_order": "none"}, "notes_on_the_results": {"notes": ["On 32 k-points, with the screening and the empty bands cut off at 100 eV, G₀W₀'s gap is an unconverged 2.45 eV. Extrapolating the mesh, from 16 and 32 points, changes that by +0.02 eV. Extrapolating the basis, by runs with harder PAW files and cutoffs of up to 260 eV on a coarser mesh, and by a remainder that is fitted to higher cutoffs in small cells, changes it by 0.00 eV. The numerical error is about ±0.06 eV, mostly from the basis."]}, "run_times": {"this_property": ["G₀W₀@r²SCAN quasiparticle energies with their ground state, 5 runs (16 atoms): from 10 s (1 k-point, 969 bands, 100 eV screening cutoff) to 52 s (16 k-points, 969 bands, 100 eV screening cutoff) on 4 vCPUs (AMD EPYC), summing to 2.3 min.", "G₀W₀@r²SCAN quasiparticle energies with their ground state, 2 runs (16 atoms): 24 s (1 k-point, 3,718 bands, 260 eV screening cutoff) and 58 s (32 k-points, 969 bands, 100 eV screening cutoff) on 16 vCPUs.", "r²SCAN single point with band energies, 2 runs (16 atoms, 3×3×3 k-mesh, bands at 1 k-point): 10 to 11 s each on 4 vCPUs (AMD EPYC).", "r²SCAN+SOC single point with band energies (16 atoms, 3×3×3 k-mesh, with a search for the band edges over many further k-points): 16 s on 16 vCPUs (AMD EPYC).", "Together these used 37 vCPU-minutes."]}}